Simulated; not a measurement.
{"film": "CoAl", "face": "CoAl(110)", "precursor": "Co2(CO)8", "co_reactants": ["AlCl3", "H2"], "about": "A calculated cycle of thermal atomic layer deposition (ALD), in growth on one face of the film itself, so it says nothing of nucleation on another material. Its values are calculated, and use a measurement only where they say so. The precursor and the process may never have been tried, and volatility wasn't calculated. * marks an adsorbed species, (g) a gas and (s) a solid. Formulas show which atoms are joined, and no multiple bonds.", "caveat": "In rev-vdW-DF2's tests of this slab with Cl, CO and an adatom, a finer k-mesh than the energies' moved an energy of adsorption by up to 0.02 eV (0.8%), a wider cell (where the site was the same) by 0.006 eV (0.3%), and more held layers by 0.04 eV (1.9%), where the percentages are of those energies' mean size. The clean slab has no moment in rev-vdW-DF2, but r²SCAN+rVV10 has a magnetic state that is 41 meV an atom lower, which isn't used.", "series": ["Thermal ALD on CoAl(110) with AlCl3 and then H2, in which the metal's precursor changes", "Thermal ALD on CoAl(110) from Co2(CO)8, in which the co-reactant changes", "Thermal ALD from Co2(CO)8 and AlCl3 and then H2, in which the film or its face changes"], "conditions": "Co2(CO)8 at 10 Pa for 2 s, then AlCl3 at 100 Pa for 10 s, then H2 at 100 Pa for 10 s, each followed by 5 s in vacuum. Single Co(CO)4 units are in equilibrium with larger molecules, which are taken to land as such units with no barrier. Single AlCl3 units are in equilibrium with larger molecules, which are taken to land as such units with no barrier.", "method": {"slab": "The slab was cut from the crystal at rev-vdW-DF2's lattice (a = 2.839 Å), and is 6.2 Å thick, with its lowest 50% of atoms held and Al and Co outermost. It's the face that NiAl and RhAl have lowest in rev-vdW-DF2, and its surface energy is 5% above that of CoAl's own lowest, (210), at the middle of the film's range of chemical potentials.", "dft": "Plane-wave PAW DFT in our DFT code. Each adsorbed fragment and each step was calculated alone on a slab about 11 to 14 Å wide. Learned potentials proposed poses and paths, and rev-vdW-DF2 gave the structures and the adsorbates' harmonic vibrations. r²SCAN+rVV10, optB88-vdW and RPBE are single points on those. optB88-vdW is close kin to rev-vdW-DF2, so their agreement shows little. RPBE has no dispersion, and can leave a molecule unbound on those structures, which acts as a false barrier to its landing, so its kinetics means little for bulky precursors. r²SCAN+rVV10 would make this slab a magnet, so for states with a moment it ran without spin, and rev-vdW-DF2's change with spin was added. ", "network": "The steps were listed by rule: the loss of each ligand, the scissions of small fragments, chosen transfers of H and of ligands, and the ways to volatile products. A step outside that list may be faster. A metal complex or silane that any of our cycles doses is taken only in the pose in which it lands, even where a step makes it on the face. Some have a form that is lower by 0.2 to about 2 eV, so such a step can be far too slow. No step here joins C* to C2*, which can matter. The co-reactant by itself runs on all this cycle's steps, which depend on the precursor's ligands, so its own deposit, and whether growth counts as self-limited, can differ greatly between cycles on one face.", "rates": "Harmonic transition-state theory, on the adsorbates' own modes less a saddle's lowest, with those under 50 cm⁻¹ raised to that, and ideal gases with their full entropy. There's no tunnelling, and equivalent paths count once. Diffusion and a molecule's landing in its adsorbed state are assumed to have no barrier. An atom joins or leaves a solid, with no barrier, as a bare adatom. On a flat face a lone one usually lies well above the solid, so the last ligand may leave more easily at a real step or island. A metal atom can also do so with one of the face's O, as at a kink, and in a further run with one halogen. Either can give etching, which may or may not be real. Where DFT's layers of a compound film's own elements, or of Al or Zn, gather into islands, atoms also pass straight between those and the solids, which can speed etching as well as growth, though a step's values are a lone adatom's. Other atoms first have to leave theirs.", "simulation": "Our own mean-field rate equations, with 15 sites a nm² and nothing fitted to measurements, ran from the clean face for up to 100 cycles. Residues can go on building up for thousands, so even a growth that isn't marked as still changing may later fall, or stop. By-products never return, one with a metal, Si or B but no C or H leaves no faster than its vapour pressure in that functional allows (where it isn't also a reactant, and the calculated solids and 100 Pa of O2 can make it up; RPBE's is often many powers of ten above the others', and can give false etching), and the face keeps its structure. In a cycle, residues stay on top and block the face, and a solid that their chemical potentials favour is only noted. The precursor was also run by itself, on the steps that all its cycles on this face share, and once more with its metal's carbides, nitrides, oxides and phosphides free to grow and one atomic layer of the film within reach. Any carbon of its own can also become graphite, with no barrier, in a third such run, and in no other. In those three its own O, and its N except on a nitride, are crowded as its other fragments are. No other solid has a surface of its own, so the model can miss the growth of an oxide that ends a real window. The cycles ended sooner only where they repeated exactly, or were very slow to integrate. Any others are marked as still changing if their deposit varied by over 5% plus 0.005 atoms a nm² in the last 30, unless they swing. A swing's mean can depend on the time steps. The metal and each calculated compound of the film's two elements can grow, with no barrier to nucleation or to mixing, though a bare metal atom reaches a compound only through its pure solid, and one atomic layer of the earlier film can react in each cycle, or in the whole of a reactant's run by itself. Many windows rest on that depth. Bare foreign adatoms that are under 1e-20 a site name no solid, unless the face also holds islands of them, or bare carbon chains.", "crowding": "A fragment's binding weakens as in DFT's layers of it, or of one with the same two or more atoms other than H, and steeply beyond the densest, which a small cell can make too sharp for a large ligand. Any other, and NH3, is raised by the layer's spreading pressure times its van der Waals footprint, and if it's volatile by at most its binding. Any attraction in DFT's layers is left out, unless single atoms gather into islands. A gas with a calculated vapour pressure counts as volatile above 1e-4 Pa, a sharp switch that can itself start or stop the growth. Only this cycle's own layers lend their curves, so another cycle on this face may crowd the same fragment differently. A molecule that may lie on top of the layer takes almost no room, so one that evaporates slowly can pile up past a layer. A metal complex's saddle is raised as its reactants are, and any other by the mean of its two sides. There are no hydrogen bonds between unlike species, so NH3 and H2O are hindered too much. In 5678 of our rev-vdW-DF2 calculations of a fragment or a saddle in a layer of another, made after this rule was chosen, the mean rise was 0.52 eV, and 0.80 eV by this rule, whose mean error was 0.50 eV (77% of the rises' mean size). 40% of those layers were of O, CO, Cl or F, and 75% on pure metals. A full layer can jam, since a step's products need their whole size in it, which can give a false lack of growth. Growth can be very sensitive to those sizes: making one residue 7% smaller cut one cycle's a hundredfold, and giving fragments that differ only in H their own sizes, in place of one, moved some onsets by over 200 K, in several functionals alike. The model also assumes that H crowds only H, that bare metal atoms crowd only each other, that a co-reactant's own O, N, halogen, Si, B, Al or Zn species crowd only each other (but for O beside a halide or oxide precursor), and that all the rest crowd each other. In DFT's layers those groups do crowd each other. The assumption stands in for a real layer's defects and for reactions on top of it, so the groups' amounts can add up to more than a real face holds. One further run has a single group."}, "checks_against_measurements": ["This model missed our pass mark against published processes (70% of each outcome right, and temperatures within 50 K, better than guessing their median and 75% in order). So did an earlier version, whose cases guided its changes. It ran at its own doses, on flat faces, and is fitted to no case, but wasn't built blind to any. Growth counted, self-limited or not, at any temperature that the paper tried, unless one foreign solid stayed favoured. The figures are rev-vdW-DF2's. Its new cases are too few for a pass. Of 6 processes that grew the metal, it grew it in 3, but all of those are just old cases with one more dose. In 6 that grew an oxide or a nitride, it grew no metal, but nothing else either. For 7 precursors, its temperatures of decomposition were a mean 219 K from the published ones (42% of the absolute temperature; +162 K with its sign), or 120 K (23%; +40 K) if their carbon can become graphite, against 85 K for guessing their median. Many of the published ones are only upper bounds, and one is disputed. On the old cases, which are no test of the changes, it grew the metal in 19 of the 24 that did (RPBE in 4, and rev-vdW-DF2 in 2 if every adsorbate crowds every other), and wrongly in 3 of the 11 that didn't. It was off by 78 K (16%; +58 K) in 18 lowest reported temperatures of growth, against 47 K for guessing, and by 267 K (50%; +255 K) in 8 of decomposition, or 126 K (24%; +37 K) with graphite, against 86 K. Temperatures outside 50 to 650 °C count as those ends, and without graphite 9 of the 15 precursors didn't decompose below 650 °C. Most of the processes that grew the metal burn the ligands of Ru, Rh or Ir, and none confirms the model's growth from a chloride, or of a silicide or an aluminide.", "Against the tabulated enthalpies of 26 whole reactions of 12 precursors (halides, carbonyls and RuO₄), for each molecule of precursor, the mean absolute error was 1.57 eV (47% of the mean size) in rev-vdW-DF2, 1.59 (47%) in r²SCAN+rVV10, 1.94 (57%) in optB88-vdW and 1.76 (52%) in RPBE. Every one was too far uphill in every method, so the methods' spread doesn't show this error. VASP repeated three of them in all but RPBE, and was a further 0.05 to 0.36 eV uphill (2% to 13% of the error). In rev-vdW-DF2, 93 differences between them of over 0.3 eV (5.1 on average) were 15% off, and 95% had the right sign. So rev-vdW-DF2 missed our pass mark (0.5 eV and 15%). For 3 that burn two precursors' ligands, the mean absolute error was 5.53 eV (8.9% of the mean size) in rev-vdW-DF2, 4.46 (7.1%) in r²SCAN+rVV10, 5.67 (9.1%) in optB88-vdW and 4.88 (7.8%) in RPBE. So rev-vdW-DF2 missed our pass mark (the same).", "Against 15 barriers of small molecules on Ru, Rh, Ir and NiAl, derived from measurements (three are those of functionals that match molecular beams, one of them RPBE), the mean absolute error was 0.41 eV (46% of the mean size) in rev-vdW-DF2, 0.50 (55%) in r²SCAN+rVV10, 0.35 (39%) in optB88-vdW and 0.16 (18%) in RPBE. On average rev-vdW-DF2 put the 7 from the gas 0.56 eV (77%) too low, the 5 splittings on the surface 0.29 eV (31%) too low and the 3 recombinations 0.28 eV (22%) too high. In rev-vdW-DF2, 29 differences between them of over 0.2 eV (0.87 on average) were 58% off, and 86% had the right sign. So rev-vdW-DF2 missed our pass mark (0.2 eV and 25%, with differences under 50% off and 85% right in sign). RPBE met it. Trends between faces are barely tested. No measured case had a halogen, a precursor or a large ligand, or was on Mo or a silicide.", "Against 9 binding energies of H, O and small molecules on Ru, Rh and Ir, derived from measurements, the mean absolute error was 0.33 eV (29% of the mean size) in rev-vdW-DF2, 0.49 (43%) in r²SCAN+rVV10, 0.33 (29%) in optB88-vdW and 0.29 (25%) in RPBE. In rev-vdW-DF2, all of them were too strong. RPBE's error is mostly that of NH₃ and two alkanes, which it binds too weakly or not at all. In rev-vdW-DF2, 7 differences between them of over 0.2 eV (0.61 on average) were 25% off, and 100% had the right sign. So rev-vdW-DF2 missed our pass mark (0.2 eV and 25%, with differences under 50% off and 85% right in sign). Trends between faces are barely tested. No measured case had a halogen, a precursor or a large ligand, or was on Mo or a compound."], "this_network": {"fragments": 52, "steps": {"with a saddle": 70, "with no saddle on their lowest proposed path": 4, "with an estimated top": 1, "dropped, since a fragment of theirs falls apart by itself": 1}, "layers": 14}, "how_steps_are_given": "Each functional's list is the reaction energy and the barrier (electronic, in eV), and log10 of the rate constant per second at 200, 300 and 400 °C. All are for the bare face, and count from reactants that lie apart, so crowding changes them. A rate is the constant times each reactant's coverage, and a landing's is for one site at its dose's pressure. The bonds and the prefactor are rev-vdW-DF2's, and the prefactor goes with the electronic barrier at 300 °C. The lists of fastest steps rank only scissions, chosen transfers and desorption, and not additions or most other reverse steps, which may be faster.", "cycle": {"simulation": "rev-vdW-DF2's at 50 °C", "outcome": "unlimited growth, off the film's composition, with solid Al2O3 favoured", "its last cycle's balance for each Co atom, to two figures, without traces but with side reactions, which an endless supply of gas can make huge": "0.5 Co2(CO)8(g) → Co(s) + 0.072 AlCl3(g) + 4 CO(g)", "doubt": "For its gases to leave at 50 °C, the model's crowding has to weaken their binding: CO's by at least 1.1 eV. On a real face they may stay, or react in another way.", "route": "One closed route along that cycle's net flows, for one unit of Co. Others run beside it, so its net reaction needn't be the balance. On balance this route takes up no AlCl3 and H2.", "net": {"reaction": "1/2 Co2(CO)8(g) → Co(s) + 4 CO(g)", "electronic energy, and free energy at 200, 300 and 400 °C with each gas at 1 bar, in eV": {"rev-vdW-DF2": [3.22, 0.56, 0.05, -0.44], "r²SCAN+rVV10": [3.19, 0.53, 0.03, -0.47], "optB88-vdW": [3.13, 0.47, -0.04, -0.53], "RPBE": [2.66, 0.0, -0.51, -1.01]}, "agreement": "The functionals disagree on the sign at 300 °C, where they differ by up to 0.56 eV, or 356% of its mean size.", "by_other_methods": {"about": "Enthalpy at 298 K, partly from measurement. The gases and the solid's free atoms are in each method, in Gaussians, with rev-vdW-DF2's vibrations. The atoms condense by their elements' measured enthalpies of sublimation (CRC Handbook, 2000), and a compound forms from its elements in rev-vdW-DF2. It has no spin–orbit coupling, whose lowering of a heavy atom would put deposition further downhill. No rate or simulation uses it. Against the tabulated enthalpies of 12 reductions of gaseous halides and oxides by H₂, the mean absolute error was 0.46 eV (20% of the mean size) in ωB97M-V, 0.55 (23%) in ωB97M(2) and 0.35 (15%) in CCSD(T). So ωB97M-V missed our pass mark (0.5 eV and 15%). On the 26 reactions by which the slabs' methods were checked, the mean absolute error was 0.72 eV (21% of the mean size) in ωB97M-V, 0.85 (25%) in ωB97M(2) and 0.32 (9.4%) in CCSD(T). On the 3 that burn ligands, the mean absolute error was 1.68 eV (2.7% of the mean size) in ωB97M-V, 1.68 (2.7%) in ωB97M(2) and 0.32 (2.1%) in CCSD(T) (on the 1 that gave a value). No scored case had Rh or Ir. The double hybrid ωB97M(2) can break down on Ni and Co complexes: it gives 4.0 eV for Ni(CO)4 → Ni + 4 CO, over twice CCSD(T)'s 1.9. No scored case had Co.", "enthalpy_at_25_°C_eV": {"ωB97M-V": 0.33, "ωB97M(2)": 4.22}}}, "doses": [{"dose": "Co2(CO)8", "sum": "1/2 Co2(CO)8(g) → Co(s) + 4 CO(g)", "steps": [{"step": "Co2(CO)8(g) → 2 Co(CO)4*", "times": "1/2", "rev-vdW-DF2": [-6.09, 0.0, 3.6, 2.5, 0.4], "r²SCAN+rVV10": [-6.67, 0.0, 2.9, 0.5, -1.3], "optB88-vdW": [-5.91, 0.0, 3.5, 2.0, -0.1], "RPBE": [-3.89, 0.0, -2.9, -4.4, -5.5]}, {"step": "Co(CO)4* → Co(CO)3* + CO*, with no saddle by assumption", "note": "Many starts of Co(CO)4* fell apart as they relaxed on the learned potential PET-MAD, so the simulation lets it split and rejoin with no saddle, beside any path that has one. DFT didn't test that.", "reaction_energy_eV": {"rev-vdW-DF2": -0.88, "r²SCAN+rVV10": -0.96, "optB88-vdW": -0.86, "RPBE": -0.92}}, {"step": "Co(CO)3* → Co(CO)2* + CO*", "rev-vdW-DF2": [-0.7, 0.38, 9.4, 10.1, 10.5], "r²SCAN+rVV10": [9.5, 10.1, 10.6], "optB88-vdW": [-0.62, 9.5, 10.2, 10.6], "RPBE": [-0.7, 0.24, 10.9, 11.3, 11.6], "bonds_at_the_saddle": "Co–O 2.69 Å", "log10_prefactor": 13.4}, {"step": "Co(CO)2* → Co(CO)* + CO*", "rev-vdW-DF2": [0.15, 0.57, 7.1, 8.1, 8.9], "r²SCAN+rVV10": [0.49, 7.9, 8.8, 9.4], "optB88-vdW": [0.09, 0.56, 7.2, 8.2, 8.9], "RPBE": [-0.08, 0.57, 7.0, 8.1, 8.8], "bonds_at_the_saddle": "Co–C 2.86 Å", "log10_prefactor": 13.1}, {"step": "Co(CO)* → Co* + CO*", "rev-vdW-DF2": [-0.53, 0.06, 11.8, 11.9, 12.0], "r²SCAN+rVV10": [-0.5, 0.07, 11.7, 11.8, 11.9], "optB88-vdW": [-0.53, 0.06, 11.8, 11.9, 12.0], "RPBE": [-0.6, 0.1, 11.4, 11.6, 11.7], "bonds_at_the_saddle": "Co–C 2.19 Å", "log10_prefactor": 12.5}, {"step": "CO* → CO(g)", "times": "4", "rev-vdW-DF2": [2.3, 2.3, -7.9, -3.8, -0.9], "r²SCAN+rVV10": [2.53, 2.53, -10.3, -5.8, -2.6], "optB88-vdW": [2.23, 2.23, -7.1, -3.2, -0.4], "RPBE": [1.9, 1.9, -3.6, -0.3, 2.1], "log10_prefactor": 16.4}, {"step": "Co* → Co(s)", "note": "r²SCAN+rVV10's energy is left out, since the adatom's borrowed change with spin wouldn't cancel against the solid's own. That functional's simulation still uses it.", "reaction_energy_eV": {"rev-vdW-DF2": -0.96, "optB88-vdW": -0.91, "RPBE": -0.7}}]}]}, "competing_reactions": {"fastest_steps_of_each_reactant_and_ligand": {"Co(CO)4*": [{"step": "Co(CO)4* → Co(CO)3* + CO*, with no saddle by assumption", "values": "as above"}, {"step": "Co(CO)4* → Co(CO)3* + CO*", "note": "Its lowest proposed path had no saddle. Any further barrier is the height of a pose on that path over the lowest one.", "rev-vdW-DF2": [-0.88, 0.1, 11.3, 11.5, 11.6], "r²SCAN+rVV10": [-0.96, 0.08, 11.5, 11.7, 11.8], "optB88-vdW": [-0.86, 0.06, 11.7, 11.9, 12.0], "RPBE": [-0.92, 0.09, 11.4, 11.6, 11.7], "log10_prefactor": 12.4}, {"step": "Co(CO)4* → Co(CO)4(g)", "rev-vdW-DF2": [3.9, 3.9, -22.2, -15.1, -10.2], "r²SCAN+rVV10": [4.07, 4.07, -24.0, -16.6, -11.4], "optB88-vdW": [3.78, 3.78, -20.9, -14.0, -9.2], "RPBE": [2.41, 2.41, -6.3, -2.0, 1.0], "log10_prefactor": 19.2}], "AlCl3*": [{"step": "AlCl3* → AlCl2* + Cl*, with no saddle by assumption", "note": "Many starts of AlCl3* fell apart as they relaxed on the learned potential PET-MAD, so the simulation lets it split and rejoin with no saddle, beside any path that has one. DFT didn't test that.", "reaction_energy_eV": {"rev-vdW-DF2": -0.4, "r²SCAN+rVV10": -0.63, "optB88-vdW": -0.3, "RPBE": -0.29}}, {"step": "AlCl3* → AlCl2* + Cl*", "note": "Its top is the highest of several saddles.", "rev-vdW-DF2": [-0.4, 8.6, 9.3, 9.8], "r²SCAN+rVV10": [-0.63, 0.2, 10.2, 10.6, 10.9], "optB88-vdW": [-0.3, 0.43, 7.8, 8.6, 9.1], "RPBE": [-0.29, 0.48, 7.2, 8.1, 8.8], "bonds_at_the_saddle": "Al–Cl 2.51 Å", "log10_prefactor": 12.4}, {"step": "AlCl3* → AlCl3(g)", "rev-vdW-DF2": [1.95, 1.95, -3.9, -0.4, 2.0], "r²SCAN+rVV10": [2.07, 2.07, -5.1, -1.5, 1.1], "optB88-vdW": [1.96, 1.96, -4.0, -0.5, 1.9], "RPBE": [0.97, 0.97, 6.6, 8.2, 9.3], "log10_prefactor": 16.7}], "H2*": [{"step": "H2* → H2(g)", "rev-vdW-DF2": [0.04, 0.04, 11.6, 11.5, 11.4], "r²SCAN+rVV10": [0.04, 0.04, 11.7, 11.6, 11.5], "optB88-vdW": [0.05, 0.05, 11.5, 11.4, 11.3], "RPBE": [0.0, 0.0, 12.1, 11.9, 11.8], "log10_prefactor": 11.9}, {"step": "H2* → 2 H*", "rev-vdW-DF2": [-1.43, 0.07, 10.5, 10.5, 10.6], "r²SCAN+rVV10": [-1.67, 0.01, 11.1, 11.1, 11.1], "optB88-vdW": [-1.3, 0.08, 10.3, 10.4, 10.5], "RPBE": [-1.2, 0.15, 9.6, 9.8, 10.0], "bonds_at_the_saddle": "H–H 0.76 Å", "log10_prefactor": 11.1}], "CO*": [{"step": "CO* → CO(g)", "values": "as above"}, {"step": "CO* → C* + O*", "rev-vdW-DF2": [0.25, 1.95, -8.1, -4.6, -2.2], "r²SCAN+rVV10": [0.12, 2.02, -9.0, -5.3, -2.8], "optB88-vdW": [0.19, 1.94, -8.1, -4.6, -2.2], "RPBE": [0.82, 2.34, -12.3, -8.1, -5.1], "bonds_at_the_saddle": "C–O 1.75 Å", "log10_prefactor": 12.5}]}, "the_precursor_alone": {"about": "One dose and purge of the precursor on the clean face at 400 °C, in rev-vdW-DF2's simulation.", "gases_given_off_less_taken_up_per_nm2": {"CO(g)": 620000, "Co(CO)4(g)": -160000, "Co2(CO)8(g)": -81}, "left_on_each_nm2": {"CO*": 2.1, "Co*": 0.31, "C*": 0.08, "O*": 0.08}, "one_of_its_routes": "Co(CO)4(g) → Co(s) + 4 CO(g)", "steps": [{"step": "Co(CO)4(g) → Co(CO)4*", "rev-vdW-DF2": [-3.9, 0.0, 2.8, 3.7, 3.7], "r²SCAN+rVV10": [-4.07, 0.0, 3.7, 3.7, 3.7], "optB88-vdW": [-3.78, 0.0, 3.1, 3.7, 3.7], "RPBE": [-2.41, 0.0, 3.8, 3.7, 3.7]}, {"step": "Co(CO)4* → Co(CO)3* + CO*, with no saddle by assumption", "values": "as above"}, {"step": "Co(CO)3* → Co(CO)2* + CO*", "values": "as above"}, {"step": "Co(CO)2* → Co(CO)* + CO*", "values": "as above"}, {"step": "Co(CO)* → Co* + CO*", "values": "as above"}, {"step": "CO* → CO(g)", "times": "4", "values": "as above"}, {"step": "Co* → Co(s)", "values": "as above"}]}, "by_thermodynamics": {"about": "Each reactant's most favourable overall reaction by itself or with the film, whatever its rate, among the calculated solids and this network's gases, by rev-vdW-DF2's free energy at 300 °C.", "Co2(CO)8": {"reaction": "8/3 CoAl(s) + Co(CO)4(g) → 4/3 Al2O3(s) + 11/3 Co(s) + 4 C(s)", "electronic energy, and free energy at 200, 300 and 400 °C with each gas at 1 bar, in eV": {"rev-vdW-DF2": [-13.16, -11.29, -10.92, -10.54], "r²SCAN+rVV10": [-14.86, -12.98, -12.61, -12.24], "optB88-vdW": [-13.79, -11.92, -11.55, -11.17], "RPBE": [-9.56, -7.69, -7.32, -6.94]}, "agreement": "The functionals agree on the sign at 300 °C, where they differ by up to 5.29 eV, or 50% of its mean size."}, "AlCl3": {"reaction": "AlCl3(g) → 1/2 [AlCl3]2(g)", "electronic energy, and free energy at 200, 300 and 400 °C with each gas at 1 bar, in eV": {"rev-vdW-DF2": [-0.63, -0.22, -0.14, -0.06], "r²SCAN+rVV10": [-0.72, -0.3, -0.23, -0.15], "optB88-vdW": [-0.65, -0.24, -0.16, -0.08], "RPBE": [-0.46, -0.05, 0.03, 0.11]}, "agreement": "The functionals disagree on the sign at 300 °C, where they differ by up to 0.26 eV, or 186% of its mean size."}, "H2": "none"}, "decomposition_in_the_gas": {"method": "Single points in Gaussian bases in our DFT code, on PBE0-D3(BJ) structures, for the single steps that a search with the learned potential OrbMol-v2 found likeliest. Saddles have transition-state theory's rates, and bonds that break without one a ceiling, from rejoining at every collision. The rates are for 10 Pa of the vapour in 100 Pa of N2, and are forward ones alone, so less is lost where the products rejoin. Surfaces, chains and routes of several steps aren't counted, and can be far faster. Against 5 measured rates of silanes' and aluminium alkyls' eliminations at high pressure, the rates were off by a mean factor of 18.1 in ωB97M-V, 19.8 in PBE0-D3(BJ) and 86.0 in r²SCAN-D4. As free-energy barriers, in ωB97M-V, 8 differences between them of over 0.2 eV (0.68 on average) were 29% off, and 100% had the right sign. So ωB97M-V missed our pass mark (tenfold, with differences under 50% off and 85% right in sign). No transition metal's rate was checked, nor the slowing at low pressure. These rates aren't in the simulation.", "Co2(CO)8": {"fastest_at_400_°C": "Co(CO)4 → Co(CO)3 + CO", "doubts": ["Some of these results are doubtful; see the notes after them."], "log10 of a ceiling on the calculated channels' forward rate per second at 200, 300 and 400 °C": {"ωB97M-V": [3.9, 5.0, 5.7], "PBE0-D3(BJ)": [2.6, 4.2, 5.1], "r²SCAN-D4": [4.0, 2.8, 4.0], "ωB97M(2)": [-4.2, -0.1, 2.8], "CCSD(T)": [4.8, 3.4, 4.5]}, "note": "The rate also counts the bridged molecule's own channels, which fade as it splits, so it can fall with temperature.", "notes_on_the_results": {"doubts": ["ωB97M-V's energy of Co(CO)4 → Co(CO)3 + CO is 36 kJ/mol below CCSD(T)'s 147 (both electronic), so the main value is unsure.", "The energy of Co(CO)4 → Co(CO)3 + CO by ωB97M(2) lies 40 kJ/mol outside the other functionals' 111 to 160 (all electronic). Either side may be wrong."]}}, "AlCl3": {"fastest_at_400_°C": "AlCl3 → AlCl2 + Cl", "log10 of a ceiling on the calculated channels' forward rate per second at 200, 300 and 400 °C": {"ωB97M-V": [-40.4, -30.4, -24.0], "PBE0-D3(BJ)": [-38.6, -28.8, -22.6], "r²SCAN-D4": [-38.8, -29.1, -22.9], "ωB97M(2)": [-39.3, -29.6, -23.4], "CCSD(T)": [-39.3, -29.6, -23.4]}, "notes_on_the_results": {"doubts": ["The splitting of Al2Cl6 isn't counted as decomposition. In ωB97M-V, 0.134% of the formula units in 10 Pa are single AlCl3 at 100 °C, and 99.8% at 400 °C. The total lacks their reactions with each other, and the oligomers' own channels."]}}, "H2": {"fastest_at_400_°C": "H2 → 2 H", "log10 of a ceiling on the calculated channels' forward rate per second at 200, 300 and 400 °C": {"ωB97M-V": [-39.8, -31.6, -25.8], "PBE0-D3(BJ)": [-38.0, -30.1, -24.5], "r²SCAN-D4": [-39.4, -31.3, -25.6], "ωB97M(2)": [-39.8, -31.6, -25.8], "CCSD(T)": [-40.2, -31.9, -26.1]}}}}, "simulated_growth": {"about": "Simulated every 25 °C. Growth is the metal's atoms a nm² in the last cycle, and counts from 0.15. It's unlimited, as in chemical vapour deposition, if it's over 30 or if a dose of the precursor by itself still deposits over a quarter as much after 200 to 1,900 s of it, on the shared steps, which lack any traps or routes that this cycle's add. That deposit may then still be changing, by tenfold or more. What one reactant deposits otherwise is named at about that share, and etching is a net loss of the metal. Such rates assume an endless supply of gas. Self-limited growth needn't be saturated, since the cycle may clear the residues that stop a reactant by itself. A window is where growth is self-limited, the metal's share of the deposit is within 9 at.% of the film's, the precursor doesn't go on depositing with its residues, and no foreign solid is named. One is named only if it's favoured at the end of every dose (in unlimited growth, of the precursor's), among the elements and the incomplete set of compounds, nearly all binary, that were calculated. The face also has to hold over one atom a nm² of each of its foreign elements, even if only in whole ligands, so a solid may be favoured within a window too. Of several, the one that gains most for each of its atoms is named, though another may be more stable. All four functionals put every checked deposition from a halide, a carbonyl or RuO4 too far uphill, by about half of its enthalpy's mean size, so a lack of growth, or etching, may be false even where they agree.", "doubt": "Any metal from the precursor by itself grows at this compound face's rates, though it would soon cover the face, so such growth may be false. The precursor's carbon has no sink in the model's main runs, so any that stays shuts the face, and limits the growth by assumption. A lack of deposition by the precursor alone, or a window's upper end, is therefore no sign that it's stable. In the other limit, if its carbon can also become graphite with no barrier, which may be too easy, the precursor alone first goes on depositing at 75 °C in rev-vdW-DF2. Only bare C atoms and chains become graphite, so any other fragments can jam the face, and delay that by over 100 K.", "rev-vdW-DF2": {"outcomes": {"50 to 75 °C": "unlimited growth, off the film's composition, with solid Al2O3 favoured", "100 to 650 °C": "unlimited growth, off the film's composition, with solid C favoured"}, "°C": [100, 150, 200, 250, 300, 350, 400], "Co in a cycle": [6.6, 290, 5900, 63000, 170000, 160000, 160000], "Al in a cycle": [0.0057, 0.014, 0.014, 0.011, 0.011, 0.067, 0.41], "Co from the precursor alone, with no sink for its carbon": [6.6, 290, 5900, 63000, 170000, 160000, 160000], "Co from the precursor alone, if its residues can form solids, and its carbon graphite, with no barrier": [6.6, 290, 5900, 63000, 170000, 160000, 160000], "C left in broken ligands by its first dose": [0, 0, 0, 0, 0, 0, 0.08]}, "r²SCAN+rVV10": {"°C": [100, 150, 200, 250, 300, 350, 400], "Co in a cycle": [160000], "Al in a cycle": [0, 0, 0, 0, 0.008, 0.015, 0.032], "Co from the precursor alone, with no sink for its carbon": [160000], "Co from the precursor alone, if its residues can form solids, and its carbon graphite, with no barrier": [160000], "C left in broken ligands by its first dose": [0, 0, 0, 0, 0, 0, 0], "at_75_°C_where_the_cycles_give_no_growth": {"left_on_each_nm2": {"H*": 8.9, "CO*": 8.8, "AlH2Cl*": 8.1, "AlHCl*": 0.46}, "most_limiting_step": "CO* → CO(g), in the dose and purge of Co2(CO)8. Its barrier on the bare face is 2.53 eV. Made ten times faster both ways, it raises the growth a few cycles later from 0.039 to 0.23, the most of 4 tried that pile up no residue. Over the last 20 of 200 more cycles the mean growth is 0.23 with that haste, and 0.039 without."}}, "optB88-vdW": {"outcomes": {"50 to 75 °C": "unlimited growth, off the film's composition, with solid Al2O3 favoured", "100 to 650 °C": "unlimited growth, off the film's composition, with solid C favoured"}, "°C": [100, 150, 200, 250, 300, 350, 400], "Co in a cycle": [16, 680, 13000, 110000, 170000, 160000, 160000], "Al in a cycle": [0, 0.0073, 0.011, 0.014, 0.016, 0.045, 0.2], "Co from the precursor alone, with no sink for its carbon": [16, 680, 13000, 110000, 170000, 160000, 160000], "Co from the precursor alone, if its residues can form solids, and its carbon graphite, with no barrier": [16, 680, 13000, 110000, 170000, 160000, 160000], "C left in broken ligands by its first dose": [0, 0, 0, 0, 0, 0.0071, 0.052]}, "RPBE": {"outcomes": {"50 °C": "unlimited growth, off the film's composition", "75 to 100 °C": "unlimited growth, off the film's composition, with solid Al2O3 favoured", "125 to 625 °C": "unlimited growth, off the film's composition, with solid C favoured", "650 °C": "unlimited growth, off the film's composition"}, "°C": [100, 150, 200, 250, 300, 350, 400], "Co in a cycle": [1600, 22000, 140000, 180000, 170000, 160000, 160000], "Al in a cycle": [0, 0, 0.0058, 0, 0, 0, 0], "Co from the precursor alone, with no sink for its carbon": [1600, 22000, 140000, 180000, 170000, 160000, 160000], "Co from the precursor alone, if its residues can form solids, and its carbon graphite, with no barrier": [1600, 22000, 140000, 180000, 170000, 160000, 160000], "C left in broken ligands by its first dose": [0, 0, 0, 0, 0, 0, 0]}, "rev-vdW-DF2, if every adsorbate crowds every other": {"50 to 75 °C": "unlimited growth, off the film's composition, with solid Al2O3 favoured", "100 to 650 °C": "unlimited growth, off the film's composition, with solid C favoured"}, "rev-vdW-DF2, if a metal atom can join or leave the film with one halogen, as at a kink": {"50 to 75 °C": "unlimited growth, off the film's composition, with solid Al2O3 favoured", "100 to 650 °C": "unlimited growth, off the film's composition, with solid C favoured"}}, "one_simulated_cycle": {"about": "Cycle 100 of rev-vdW-DF2's simulation at 50 °C, on each nm². Only the largest amounts are given.", "doses": [{"dose": "Co2(CO)8", "gases_given_off_less_taken_up": {"CO(g)": 0.69, "H2(g)": 0.65, "Co2(CO)8(g)": -0.09, "AlCl3(g)": 0.0065}, "left_after_its_purge": {"H*": 8.8, "CO*": 8.5, "AlH2Cl*": 3.9, "AlHCl*": 2.7, "AlCl*": 1.2, "Co(CO)3*": 0.094}, "change_in_solids": {"Co(s)": 0.073}}, {"dose": "AlCl3", "gases_given_off_less_taken_up": {"H2(g)": 0.73, "CO(g)": 0.035, "[AlCl3]2(g)": -0.0065}, "left_after_its_purge": {"H*": 8.8, "CO*": 8.8, "AlH2Cl*": 3.1, "AlHCl*": 3.0, "AlCl*": 1.9}, "change_in_solids": {"Co(s)": 0.11}}, {"dose": "H2", "gases_given_off_less_taken_up": {"H2(g)": -1.4}, "left_after_its_purge": {"H*": 8.8, "CO*": 8.8, "AlH2Cl*": 4.7, "AlHCl*": 2.4, "AlCl*": 0.79}, "change_in_solids": {}}]}, "simulated_window_up_to_400_°C": {"rev-vdW-DF2": "none", "r²SCAN+rVV10": "none", "optB88-vdW": "none", "RPBE": "none", "agreement": "No functional has one.", "rev-vdW-DF2, if every adsorbate crowds every other": "none", "rev-vdW-DF2, if a metal atom can join or leave the film with one halogen, as at a kink": "none"}}